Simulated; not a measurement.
{"material": "amorphous Y₀.₈Ta₀.₂O₁.₇ on Si₃Ge", "family": "amorphous insulators on silicon, germanium and other cubic channels", "design": {"channel": "Si3Ge", "host": "Y", "guest": "Ta", "share": 0.2, "nitrogen": 0}, "what": "one periodic stack of amorphous Y₀.₈Ta₀.₂O₁.₇ and Si₃Ge(001), with two interfaces", "formula": "Ta8Y32Ge24O84Si64", "method": "A stack is periodic, with two abrupt interfaces on Si₃Ge(001), and has no native oxide, interlayer, hydrogen or fixed charge. The insulator has just enough extra anions to take the electrons of the faces' cut bonds. The channel is an unstrained, ordered cell of eight atoms, and not a random alloy. The insulator was melted and quenched between the faces by the learned potential PET-MAD, with every mass set to 25 u, under restraints that keep the channel whole, its back bonds free of anions, the anions apart and the film unpolarised. Then r²SCAN relaxed it for up to about eight steps at one k-point, with the channel's inner planes held, and lined up the two sides by the potentials at their atoms. The insulator's edges are medians over 6 cells of the glass alone, which PET-MAD quenched and r²SCAN relaxed. They are from PBE0 with 1/ε∞ of exact exchange, in one snapshot of PET-MAD's zero-point and 300 K vibrations. The channel's edges are HSE06's at r²SCAN's lattice, with the valence edge raised as spin–orbit coupling raises r²SCAN's. The code is our DFT code, but for the channel's lattice and spin–orbit shift and the glass's ε∞, which are VASP's.", "check_against_measurements": {"summary": "This method failed its check, against internal photoemission from one group on 12 channels and photoemission from seven groups on silicon. Between channels, a change in the insulator's conduction edge over the channel's valence edge was 0.68 eV off (root mean square), where 0.5 was allowed and predicting no change gives 0.70. A change of insulator was 0.69 eV off for electrons, against 0.64, and 0.87 for holes, against 0.92. Without silica, both were about twice as far off as predicting no change. Against internal photoemission, the conduction edges of insulators other than silica lay 0.5 eV too low on silicon, on average, and 0.5 eV too high on germanium. Barriers for holes were 0.7 eV too high on average, and Al₂O₃'s and HfO₂'s on silicon 0.9 to 2.3 eV too high. Nine of the alloy channels weren't compared, SiGe among them. The channel's gap, which the barrier for electrons subtracts, is unchecked, as are the density, the permittivity and the bonds.", "properties": {}}, "caveats": ["The potential feels no long-range field, and it sets where the ions near the interface end up, and so the interface's dipole. Melting eight pairs again in r²SCAN moved their mean barriers by up to 0.7 eV, and the standard errors leave that out.", "A stack has a gap if r²SCAN gives it over 0.3 eV at its one k-point. The others are averaged in, and the mean is unsound if they are the majority.", "By our own rule, a cell is partly crystallised if its cations' strongest Bragg peak is over half a perfect crystal's. Glassy ones have 0.15 to 0.4 of it, and some lie between.", "The hybrid's gaps of these glasses can miss those of real films by about 2 eV either way. Silica's is 9.9 eV against a measured 8.9 (Afanas'ev and Stesmans, 2000)."], "against_photoemission": "This very pair wasn't compared. In the check's Y₂O₃ on Si, the insulator's conduction edge over the channel's valence edge is 0.13 eV below the median of 2 series of measurements (whose values span 0.4 eV), and the barrier for holes is 0.14 eV below the median of 2 series of measurements (whose values span 0.8 eV). This design may miss by another amount.", "this_stack": {"electron_barrier_ev": 1.73, "hole_barrier_ev": 3.192, "r2scan_gap_at_one_k_point_ev": 1.165}, "mean_of_all_stacks": {"electron_barrier_ev": 1.748, "hole_barrier_ev": 3.175, "percent_with_a_gap": 100.0}, "partly_crystallised": false, "strongest_bragg_peak_of_the_cations": 0.268, "mean_atom_of_the_channel_faces": {"bonds_to_insulator_anions": 1.938, "bonds_to_insulator_cations": 0.0, "bonds_along_the_face": 0.125, "share_with_under_four_bonds": 0.0}, "largest_force_left_ev_angstrom": 0.371, "quench_ps": 13.8, "structure_from_learned_potential": {"lattice_angstrom": [[10.99, 0.0, 0.0], [0.0, 10.99, 0.0], [0.0, 0.0, 31.661]], "sites_fractional": [["Si", 0.0106, 0.0255, 0.4402], ["Si", 0.2444, 0.2074, 0.4431], ["Si", 0.0379, 0.53, 0.4414], ["Si", 0.2348, 0.7431, 0.4367], ["Si", 0.5358, 0.0225, 0.4318], ["Si", 0.7422, 0.2381, 0.435], ["Si", 0.5178, 0.5398, 0.4404], ["Si", 0.7312, 0.7371, 0.4337], ["Ge", 0.1352, 0.3695, 0.4005], ["Si", 0.3804, 0.1237, 0.3924], ["Ge", 0.1136, 0.8776, 0.3949], ["Si", 0.3788, 0.6366, 0.3931], ["Ge", 0.6173, 0.3803, 0.3973], ["Si", 0.8857, 0.1361, 0.3917], ["Ge", 0.6286, 0.8737, 0.3882], ["Si", 0.8865, 0.6287, 0.3956], ["Si", 0.0082, 0.2579, 0.3489], ["Ge", 0.2507, 0.9976, 0.3489], ["Si", 0.9985, 0.7506, 0.3481], ["Ge", 0.2545, 0.4996, 0.3507], ["Si", 0.5, 0.2535, 0.349], ["Ge", 0.7593, 0.0058, 0.3472], ["Si", 0.4989, 0.7519, 0.3463], ["Ge", 0.7536, 0.5007, 0.3508], ["Si", 0.1236, 0.1264, 0.3037], ["Si", 0.3764, 0.3736, 0.3037], ["Si", 0.1236, 0.6264, 0.3037], ["Si", 0.3764, 0.8736, 0.3037], ["Si", 0.6236, 0.1264, 0.3037], ["Si", 0.8764, 0.3736, 0.3037], ["Si", 0.6236, 0.6264, 0.3037], ["Si", 0.8764, 0.8736, 0.3037], ["Si", 0.9986, 0.0014, 0.2613], ["Si", 0.2514, 0.2486, 0.2613], ["Si", 0.9986, 0.5014, 0.2613], ["Si", 0.2514, 0.7486, 0.2613], ["Si", 0.4986, 0.0014, 0.2613], ["Si", 0.7514, 0.2486, 0.2613], ["Si", 0.4986, 0.5014, 0.2613], ["Si", 0.7514, 0.7486, 0.2613], ["Ge", 0.1236, 0.3736, 0.2179], ["Si", 0.3764, 0.1264, 0.2179], ["Ge", 0.1236, 0.8736, 0.2179], ["Si", 0.3764, 0.6264, 0.2179], ["Ge", 0.6236, 0.3736, 0.2179], ["Si", 0.8764, 0.1264, 0.2179], ["Ge", 0.6236, 0.8736, 0.2179], ["Si", 0.8764, 0.6264, 0.2179], ["Si", 0.9986, 0.2486, 0.1736], ["Ge", 0.2514, 0.0014, 0.1736], ["Si", 0.9986, 0.7486, 0.1736], ["Ge", 0.2514, 0.5014, 0.1736], ["Si", 0.4986, 0.2486, 0.1736], ["Ge", 0.7514, 0.0014, 0.1736], ["Si", 0.4986, 0.7486, 0.1736], ["Ge", 0.7514, 0.5014, 0.1736], ["Si", 0.1236, 0.1264, 0.1302], ["Si", 0.3764, 0.3736, 0.1302], ["Si", 0.1236, 0.6264, 0.1302], ["Si", 0.3764, 0.8736, 0.1302], ["Si", 0.6236, 0.1264, 0.1302], ["Si", 0.8764, 0.3736, 0.1302], ["Si", 0.6236, 0.6264, 0.1302], ["Si", 0.8764, 0.8736, 0.1302], ["Si", 0.0003, 0.0019, 0.0901], ["Si", 0.2462, 0.2537, 0.0881], ["Si", 0.9927, 0.5048, 0.0867], ["Si", 0.2544, 0.7451, 0.0873], ["Si", 0.5036, 0.9978, 0.0863], ["Si", 0.7472, 0.2522, 0.0867], ["Si", 0.49, 0.5088, 0.0879], ["Si", 0.7433, 0.754, 0.0878], ["Ge", 0.113, 0.3747, 0.0435], ["Si", 0.3798, 0.1318, 0.0481], ["Ge", 0.1201, 0.8694, 0.0476], ["Si", 0.3883, 0.6447, 0.0408], ["Ge", 0.6093, 0.3768, 0.0455], ["Si", 0.8783, 0.1246, 0.0472], ["Ge", 0.62, 0.8678, 0.0385], ["Si", 0.8672, 0.6346, 0.0447], ["Si", 0.02, 0.2165, 0.0014], ["Ge", 0.2481, 0.0076, 0.0068], ["Si", 0.9593, 0.7918, 0.0046], ["Ge", 0.2543, 0.5029, 0.0037], ["Si", 0.4616, 0.2782, 0.0016], ["Ge", 0.7987, 0.9695, 0.0018], ["Si", 0.5448, 0.755, 0.9746], ["Ge", 0.7233, 0.5176, 0.0018], ["O", 0.7989, 0.2674, 0.7984], ["O", 0.7822, 0.0367, 0.9505], ["O", 0.9946, 0.2836, 0.6953], ["O", 0.9837, 0.4943, 0.4864], ["Y", 0.1489, 0.7213, 0.7044], ["O", 0.3029, 0.7866, 0.7474], ["Y", 0.8905, 0.7579, 0.5283], ["Y", 0.324, 0.6245, 0.5227], ["O", 0.9775, 0.6928, 0.7408], ["O", 0.973, 0.9323, 0.901], ["O", 0.8785, 0.6886, 0.8825], ["O", 0.6513, 0.1168, 0.444], ["O", 0.4445, 0.4429, 0.5729], ["O", 0.5948, 0.932, 0.6293], ["Y", 0.4131, 0.1286, 0.8062], ["O", 0.2295, 0.258, 0.9131], ["Y", 0.429, 0.6388, 0.7283], ["Y", 0.604, 0.5689, 0.5643], ["O", 0.8319, 0.4993, 0.6845], ["O", 0.1231, 0.111, 0.9918], ["O", 0.9401, 0.9853, 0.4822], ["O", 0.058, 0.5922, 0.6597], ["O", 0.1742, 0.4615, 0.8527], ["Y", 0.9669, 0.3315, 0.8261], ["Y", 0.2615, 0.8544, 0.8116], ["O", 0.6471, 0.5751, 0.6312], ["O", 0.2453, 0.0355, 0.7787], ["Y", 0.7688, 0.867, 0.9057], ["Ta", 0.6235, 0.9143, 0.6888], ["Y", 0.9403, 0.9845, 0.8319], ["O", 0.1377, 0.1004, 0.454], ["O", 0.9027, 0.1843, 0.6154], ["O", 0.7765, 0.5994, 0.5343], ["Y", 0.0844, 0.2165, 0.6409], ["O", 0.2865, 0.9854, 0.9541], ["O", 0.8123, 0.909, 0.559], ["Y", 0.737, 0.0074, 0.5036], ["O", 0.775, 0.432, 0.9594], ["O", 0.7923, 0.2714, 0.4813], ["Ta", 0.5182, 0.6618, 0.8298], ["Y", 0.7486, 0.1398, 0.75], ["O", 0.6452, 0.2931, 0.8864], ["O", 0.1684, 0.3896, 0.6259], ["O", 0.6443, 0.5411, 0.8404], ["O", 0.4382, 0.5456, 0.7918], ["O", 0.0661, 0.8004, 0.8263], ["O", 0.3902, 0.5238, 0.667], ["O", 0.7773, 0.7782, 0.6838], ["Ta", 0.4841, 0.2625, 0.8949], ["O", 0.2095, 0.1303, 0.6842], ["O", 0.393, 0.2988, 0.8422], ["O", 0.3543, 0.3761, 0.9946], ["O", 0.2848, 0.7983, 0.4822], ["Y", 0.4122, 0.898, 0.9044], ["O", 0.197, 0.5195, 0.9496], ["Ta", 0.3374, 0.441, 0.6206], ["O", 0.8875, 0.4896, 0.7844], ["Y", 0.2918, 0.9607, 0.7064], ["Y", 0.5443, 0.2501, 0.5792], ["O", 0.6048, 0.0898, 0.7961], ["O", 0.3943, 0.2828, 0.6323], ["O", 0.6356, 0.6292, 0.4469], ["Y", 0.9174, 0.6769, 0.8081], ["O", 0.9758, 0.2381, 0.9542], ["O", 0.4068, 0.747, 0.9595], ["O", 0.378, 0.2648, 0.7528], ["Y", 0.8469, 0.4147, 0.527], ["O", 0.2082, 0.5434, 0.7382], ["O", 0.2362, 0.5612, 0.5821], ["O", 0.454, 0.7084, 0.5617], ["O", 0.5473, 0.7579, 0.6886], ["O", 0.6257, 0.5609, 0.73], ["O", 0.6001, 0.8574, 0.9427], ["O", 0.7727, 0.0155, 0.683], ["O", 0.6449, 0.294, 0.7275], ["O", 0.8816, 0.3954, 0.8819], ["O", 0.6373, 0.6342, 0.9706], ["O", 0.9456, 0.4342, 0.5902], ["O", 0.4608, 0.5255, 0.4873], ["Y", 0.4835, 0.2342, 0.6945], ["O", 0.2912, 0.8189, 0.6589], ["Y", 0.8983, 0.8796, 0.7291], ["O", 0.6578, 0.1098, 0.5538], ["O", 0.4914, 0.0285, 0.702], ["Y", 0.0741, 0.7699, 0.8975], ["Ta", 0.0685, 0.5485, 0.6038], ["O", 0.4186, 0.4348, 0.9077], ["Y", 0.6909, 0.4235, 0.7799], ["O", 0.4569, 0.9326, 0.8247], ["Ta", 0.6327, 0.9184, 0.81], ["Y", 0.8239, 0.2189, 0.9113], ["Y", 0.1261, 0.0817, 0.9154], ["Y", 0.1014, 0.1492, 0.7421], ["O", 0.3175, 0.2026, 0.4873], ["O", 0.2201, 0.9244, 0.879], ["O", 0.6215, 0.7881, 0.8599], ["Y", 0.7952, 0.3447, 0.635], ["O", 0.5097, 0.9741, 0.4796], ["O", 0.1035, 0.3244, 0.7749], ["O", 0.3495, 0.9912, 0.5678], ["O", 0.375, 0.7175, 0.8574], ["O", 0.8174, 0.8391, 0.7992], ["O", 0.9849, 0.159, 0.8658], ["Y", 0.4186, 0.852, 0.6077], ["Ta", 0.7102, 0.6195, 0.6827], ["Y", 0.283, 0.4123, 0.7882], ["O", 0.7454, 0.994, 0.8538], ["O", 0.764, 0.8128, 0.4758], ["Y", 0.7602, 0.0432, 0.6094], ["O", 0.0875, 0.9141, 0.7122], ["O", 0.694, 0.3815, 0.5723], ["Y", 0.7594, 0.528, 0.8988], ["O", 0.6397, 0.2187, 0.6376], ["O", 0.1521, 0.6258, 0.4556], ["O", 0.6795, 0.932, 0.7485], ["O", 0.5547, 0.7554, 0.7827], ["O", 0.0158, 0.7424, 0.9618], ["Ta", 0.2508, 0.4207, 0.9036], ["O", 0.0261, 0.6833, 0.5722], ["Y", 0.0112, 0.4698, 0.7257], ["O", 0.9346, 0.0589, 0.7663], ["O", 0.5031, 0.2303, 0.9563], ["O", 0.4549, 0.098, 0.8845], ["Y", 0.3263, 0.0014, 0.5041]]}, "structure_after_r2scan": {"lattice_angstrom": [[10.99, 0.0, 0.0], [0.0, 10.99, 0.0], [0.0, 0.0, 31.661]], "sites_fractional": [["Si", 0.0064, 0.0267, 0.4359], ["Si", 0.2426, 0.2037, 0.4407], ["Si", 0.0305, 0.5296, 0.4393], ["Si", 0.2321, 0.7388, 0.4344], ["Si", 0.5344, 0.0196, 0.4291], ["Si", 0.7389, 0.2345, 0.432], ["Si", 0.5156, 0.537, 0.4367], ["Si", 0.7317, 0.7314, 0.4308], ["Ge", 0.1315, 0.368, 0.4006], ["Si", 0.3793, 0.1228, 0.3907], ["Ge", 0.1111, 0.875, 0.3938], ["Si", 0.377, 0.6362, 0.3913], ["Ge", 0.6145, 0.3775, 0.3955], ["Si", 0.8831, 0.1375, 0.3889], ["Ge", 0.6291, 0.8714, 0.3869], ["Si", 0.8854, 0.6265, 0.3931], ["Si", 0.008, 0.2581, 0.3476], ["Ge", 0.2493, 0.9962, 0.3481], ["Si", 0.9978, 0.749, 0.3467], ["Ge", 0.252, 0.4984, 0.35], ["Si", 0.499, 0.2518, 0.3476], ["Ge", 0.7584, 0.0052, 0.346], ["Si", 0.4984, 0.751, 0.3452], ["Ge", 0.7518, 0.4991, 0.3495], ["Si", 0.1236, 0.1264, 0.3037], ["Si", 0.3764, 0.3736, 0.3037], ["Si", 0.1236, 0.6264, 0.3037], ["Si", 0.3764, 0.8736, 0.3037], ["Si", 0.6236, 0.1264, 0.3037], ["Si", 0.8764, 0.3736, 0.3037], ["Si", 0.6236, 0.6264, 0.3037], ["Si", 0.8764, 0.8736, 0.3037], ["Si", 0.9986, 0.0014, 0.2613], ["Si", 0.2514, 0.2486, 0.2613], ["Si", 0.9986, 0.5014, 0.2613], ["Si", 0.2514, 0.7486, 0.2613], ["Si", 0.4986, 0.0014, 0.2613], ["Si", 0.7514, 0.2486, 0.2613], ["Si", 0.4986, 0.5014, 0.2613], ["Si", 0.7514, 0.7486, 0.2613], ["Ge", 0.1236, 0.3736, 0.2179], ["Si", 0.3764, 0.1264, 0.2179], ["Ge", 0.1236, 0.8736, 0.2179], ["Si", 0.3764, 0.6264, 0.2179], ["Ge", 0.6236, 0.3736, 0.2179], ["Si", 0.8764, 0.1264, 0.2179], ["Ge", 0.6236, 0.8736, 0.2179], ["Si", 0.8764, 0.6264, 0.2179], ["Si", 0.9986, 0.2486, 0.1736], ["Ge", 0.2514, 0.0014, 0.1736], ["Si", 0.9986, 0.7486, 0.1736], ["Ge", 0.2514, 0.5014, 0.1736], ["Si", 0.4986, 0.2486, 0.1736], ["Ge", 0.7514, 0.0014, 0.1736], ["Si", 0.4986, 0.7486, 0.1736], ["Ge", 0.7514, 0.5014, 0.1736], ["Si", 0.1236, 0.1264, 0.1302], ["Si", 0.3764, 0.3736, 0.1302], ["Si", 0.1236, 0.6264, 0.1302], ["Si", 0.3764, 0.8736, 0.1302], ["Si", 0.6236, 0.1264, 0.1302], ["Si", 0.8764, 0.3736, 0.1302], ["Si", 0.6236, 0.6264, 0.1302], ["Si", 0.8764, 0.8736, 0.1302], ["Si", 0.9996, 0.0027, 0.0893], ["Si", 0.246, 0.2505, 0.0863], ["Si", 0.997, 0.4995, 0.0866], ["Si", 0.2501, 0.7488, 0.0872], ["Si", 0.5026, 0.9999, 0.0859], ["Si", 0.7471, 0.2511, 0.0854], ["Si", 0.4934, 0.5066, 0.0855], ["Si", 0.7473, 0.7515, 0.0891], ["Ge", 0.1022, 0.3605, 0.04], ["Si", 0.3795, 0.1293, 0.0445], ["Ge", 0.1187, 0.8712, 0.046], ["Si", 0.3636, 0.6292, 0.0389], ["Ge", 0.613, 0.3753, 0.0415], ["Si", 0.8752, 0.1194, 0.0447], ["Ge", 0.6298, 0.8727, 0.0416], ["Si", 0.8746, 0.6335, 0.0469], ["Si", 0.0121, 0.1999, 0.9961], ["Ge", 0.248, 0.0021, 0.0039], ["Si", 0.961, 0.7853, 0.0044], ["Ge", 0.2412, 0.4836, 0.0009], ["Si", 0.4615, 0.2762, 0.9983], ["Ge", 0.8019, 0.9581, 0.0013], ["Si", 0.5573, 0.7528, 0.9844], ["Ge", 0.7377, 0.5211, 0.0033], ["O", 0.8088, 0.2447, 0.795], ["O", 0.7676, 0.0068, 0.9476], ["O", 0.9936, 0.2649, 0.6933], ["O", 0.9714, 0.5049, 0.485], ["Y", 0.1527, 0.7024, 0.7009], ["O", 0.305, 0.7693, 0.7441], ["Y", 0.884, 0.7373, 0.5278], ["Y", 0.323, 0.614, 0.5196], ["O", 0.9819, 0.6712, 0.7393], ["O", 0.9673, 0.9136, 0.8986], ["O", 0.8818, 0.6664, 0.88], ["O", 0.6498, 0.1131, 0.4418], ["O", 0.4409, 0.4249, 0.5695], ["O", 0.5969, 0.9083, 0.6268], ["Y", 0.4185, 0.112, 0.8017], ["O", 0.2294, 0.2452, 0.9088], ["Y", 0.4276, 0.6185, 0.7267], ["Y", 0.5987, 0.5526, 0.5656], ["O", 0.8323, 0.4798, 0.6861], ["O", 0.1278, 0.1077, 0.9861], ["O", 0.9313, 0.9933, 0.4776], ["O", 0.0594, 0.5726, 0.6575], ["O", 0.1723, 0.4439, 0.8493], ["Y", 0.9758, 0.3116, 0.824], ["Y", 0.2616, 0.8365, 0.8083], ["O", 0.6526, 0.5413, 0.6318], ["O", 0.2489, 0.0175, 0.7742], ["Y", 0.7626, 0.8414, 0.9062], ["Ta", 0.6263, 0.8916, 0.6863], ["Y", 0.9453, 0.9577, 0.8292], ["O", 0.1353, 0.0974, 0.4497], ["O", 0.8972, 0.1714, 0.6132], ["O", 0.7655, 0.5866, 0.5341], ["Y", 0.0798, 0.1989, 0.6381], ["O", 0.2821, 0.9588, 0.9514], ["O", 0.8123, 0.8959, 0.5562], ["Y", 0.7363, 0.9939, 0.5007], ["O", 0.7947, 0.4443, 0.9601], ["O", 0.7904, 0.2722, 0.4776], ["Ta", 0.5189, 0.6437, 0.8295], ["Y", 0.7549, 0.1176, 0.7468], ["O", 0.6482, 0.2783, 0.883], ["O", 0.166, 0.3701, 0.622], ["O", 0.6481, 0.5259, 0.838], ["O", 0.4297, 0.5367, 0.792], ["O", 0.0674, 0.7798, 0.8245], ["O", 0.3848, 0.5163, 0.6618], ["O", 0.7787, 0.7548, 0.6815], ["Ta", 0.4855, 0.2533, 0.8911], ["O", 0.2037, 0.1089, 0.6807], ["O", 0.4017, 0.284, 0.8365], ["O", 0.3562, 0.3746, 0.9871], ["O", 0.2818, 0.7912, 0.4804], ["Y", 0.4117, 0.8978, 0.8966], ["O", 0.1933, 0.5117, 0.9455], ["Ta", 0.3344, 0.4238, 0.6174], ["O", 0.8926, 0.4689, 0.7836], ["Y", 0.2928, 0.9437, 0.7037], ["Y", 0.5422, 0.2347, 0.5763], ["O", 0.6126, 0.071, 0.7945], ["O", 0.3953, 0.2675, 0.6303], ["O", 0.6339, 0.6254, 0.4435], ["Y", 0.9192, 0.6556, 0.8067], ["O", 0.9606, 0.2033, 0.9484], ["O", 0.4215, 0.7013, 0.9968], ["O", 0.3854, 0.2483, 0.7486], ["Y", 0.8428, 0.4054, 0.5251], ["O", 0.2144, 0.5233, 0.7346], ["O", 0.2321, 0.5403, 0.5773], ["O", 0.4514, 0.6935, 0.5604], ["O", 0.5519, 0.7329, 0.6874], ["O", 0.6214, 0.5351, 0.7297], ["O", 0.5561, 0.8333, 0.9419], ["O", 0.7738, 0.9928, 0.6802], ["O", 0.6541, 0.2728, 0.7241], ["O", 0.8828, 0.3584, 0.8798], ["O", 0.6537, 0.6426, 0.9736], ["O", 0.9416, 0.4199, 0.5883], ["O", 0.4577, 0.5179, 0.4835], ["Y", 0.4913, 0.2144, 0.6907], ["O", 0.2917, 0.8048, 0.6553], ["Y", 0.9017, 0.8558, 0.7262], ["O", 0.6552, 0.0948, 0.5513], ["O", 0.4941, 0.008, 0.6983], ["Y", 0.0702, 0.7523, 0.8968], ["Ta", 0.0671, 0.531, 0.6014], ["O", 0.4165, 0.4248, 0.9007], ["Y", 0.6993, 0.4002, 0.7782], ["O", 0.4581, 0.9175, 0.8211], ["Ta", 0.6373, 0.8994, 0.8082], ["Y", 0.8198, 0.1707, 0.9009], ["Y", 0.1247, 0.0668, 0.9121], ["Y", 0.1002, 0.1296, 0.739], ["O", 0.3127, 0.1957, 0.4857], ["O", 0.2172, 0.9185, 0.8734], ["O", 0.6205, 0.7771, 0.8591], ["Y", 0.7905, 0.3316, 0.6336], ["O", 0.5069, 0.9678, 0.4764], ["O", 0.1081, 0.3055, 0.7713], ["O", 0.3501, 0.9804, 0.5644], ["O", 0.3776, 0.7086, 0.8578], ["O", 0.8167, 0.8182, 0.7978], ["O", 0.9919, 0.1335, 0.8596], ["Y", 0.4167, 0.8409, 0.6045], ["Ta", 0.708, 0.5972, 0.6832], ["Y", 0.2866, 0.3922, 0.7848], ["O", 0.7505, 0.9764, 0.8541], ["O", 0.7694, 0.8014, 0.4738], ["Y", 0.7582, 0.0285, 0.6066], ["O", 0.0884, 0.8911, 0.7087], ["O", 0.6908, 0.3653, 0.5697], ["Y", 0.7705, 0.4974, 0.8966], ["O", 0.6383, 0.2009, 0.6347], ["O", 0.1484, 0.6214, 0.4519], ["O", 0.6795, 0.9107, 0.7463], ["O", 0.5602, 0.7363, 0.7826], ["O", 0.011, 0.7338, 0.9605], ["Ta", 0.2481, 0.4088, 0.9006], ["O", 0.0229, 0.6673, 0.571], ["Y", 0.0153, 0.4509, 0.724], ["O", 0.937, 0.0323, 0.763], ["O", 0.5022, 0.2265, 0.9524], ["O", 0.4559, 0.0882, 0.88], ["Y", 0.3246, 0.9939, 0.501]]}, "definitions": "The barrier for holes is the channel's valence edge less the insulator's, and that for electrons is the insulator's conduction edge less the channel's. By our own rule, the glass's valence edge passes over one filled level for every 20 anions, which in oxides usually puts it 0.2 to 0.7 eV under the highest, and with nitrogen can put it further. Its conduction edge passes over up to as many empty levels that are spread over fewer than ten atoms.", "run_times": ["r²SCAN and HSE06 on the channel's crystal in our DFT code (8 atoms): 120 s on 16 vCPUs (Intel Xeon).", "melt, quench and vibrations of the glass with PET-MAD, 6 runs (97 atoms): 1,615 to 3,636 s each on 4 vCPUs (AMD EPYC).", "r²SCAN relaxation of the glass in our DFT code, 6 runs (97 atoms): 122 to 611 s each on 16 vCPUs (AMD EPYC, Intel Xeon).", "levels of the glass in our DFT code, once with HSE06 and twice with dielectric-dependent PBE0, 6 runs (97 atoms): 213 to 469 s each on 16 vCPUs (AMD EPYC, Intel Xeon).", "melt and quench of the insulator on the channel with PET-MAD, 10 runs (212 atoms): 648 to 1,425 s each on 16 vCPUs (AMD EPYC, Intel Xeon).", "r²SCAN relaxation of the stack in our DFT code, 10 runs (212 atoms): 119 to 615 s each on 16 vCPUs (AMD EPYC, Intel Xeon)."]}